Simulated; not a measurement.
{"material": "amorphous Ba₀.₆Ti₀.₄O₁.₂N₀.₁₃ on GaN", "family": "amorphous insulators on GaN and silicon carbide", "design": {"channel": "GaN", "host": "Ba", "guest": "Ti", "share": 0.4, "nitrogen": 0.1}, "what": "one cell of amorphous Ba₀.₆Ti₀.₄O₁.₂N₀.₁₃", "formula": "Ba25Ti17N6O50", "method": "Quenched from the melt with the learned potential PET-MAD, which also gave the vibrations, and relaxed with its cell in r²SCAN (our DFT code). The gap with vibrations is from one snapshot, so its difference from the gap at rest is noisy. A gap is at Γ. It passes over one filled level for every 20 anions, and up to as many empty ones that are spread over fewer than ten atoms. The optical permittivity is from r²SCAN in VASP.", "check_against_measurements": {"summary": "Barriers for holes were compared with 18 photoemission values from three groups, mostly of simple oxides on GaN. A change of insulator within one group's values was 0.63 eV off, against 1.03 eV for predicting no change, but among the metal oxides alone it was hardly better than predicting no change. Barriers for electrons failed the same check (1.6 eV off, no better than no change), and oxynitrides, the interface's own dipole and the other properties are unchecked.", "properties": {"barrier for holes": {"bar": "missed, with an error in a change of 0.63 eV, where 0.5 was allowed and predicting no change gives 1.03", "least_change_taken_as_resolved": "0.65 eV"}}, "failed": {"barrier for electrons": "an error in a change of 1.63 eV, against a bar of 0.50 and 1.60 for predicting no change"}}, "known_limit": "Against 12 measured cases on GaN and SiC, ten of this method's conduction edges were within about 0.8 eV, as often high as low. MgO's was about 3 eV too low, and that of an oxide of Al and Ti 1.5 eV too high. So a change in the barrier for electrons between insulators was no better than predicting none.", "caveats": ["By our own rule, a cell is partly crystallised if its cations' strongest Bragg peak is over half a perfect crystal's. Glassy ones have 0.15 to 0.4 of it, and some lie between.", "The hybrid's gaps of these glasses can miss those of real films by about 2 eV either way. Silica's is 9.9 eV against a measured 8.9 (Afanas'ev and Stesmans, 2000), and MgO's barriers on GaN are 2.3 eV for holes and 0.1 for electrons, against a measured 1.2 and 2.8 (Supardan and colleagues, 2019)."], "quench_ps": 13.8, "partly_crystallised": false, "density_g_cm3": 4.536, "optical_permittivity_zz": 3.631, "gap_ev": {"r2scan": 3.225, "hse06": 4.218, "dielectric_dependent_pbe0": 5.181, "dielectric_dependent_pbe0_with_vibrations": 4.743}, "cations": {"Ba": {"anions_around": 6.0, "median_bond_angstrom": 2.728}, "Ti": {"anions_around": 4.353, "median_bond_angstrom": 1.849}}, "largest_force_left_ev_angstrom": 0.048, "structure_from_learned_potential": {"lattice_angstrom": [[12.4, 0.0, 0.0], [0.0, 12.4, 0.0], [0.0, 0.0, 12.4]], "sites_fractional": [["O", 0.7962, 0.1985, 0.389], ["Ba", 0.1755, 0.2024, 0.2891], ["Ba", 0.0637, 0.4519, 0.4849], ["N", 0.8518, 0.4992, 0.6016], ["Ba", 0.905, 0.086, 0.5206], ["Ba", 0.1657, 0.9503, 0.7486], ["O", 0.1654, 0.4228, 0.2326], ["O", 0.5011, 0.655, 0.7166], ["Ti", 0.5669, 0.2728, 0.5476], ["O", 0.2884, 0.1227, 0.6683], ["O", 0.0744, 0.158, 0.7252], ["O", 0.6969, 0.8117, 0.6759], ["O", 0.4062, 0.3467, 0.1091], ["N", 0.881, 0.4045, 0.7892], ["Ti", 0.8299, 0.3518, 0.9241], ["Ba", 0.9392, 0.8675, 0.1853], ["O", 0.3717, 0.8751, 0.0631], ["O", 0.7196, 0.7394, 0.3515], ["O", 0.6035, 0.7799, 0.8898], ["Ba", 0.3826, 0.6782, 0.5335], ["Ti", 0.3856, 0.2164, 0.7467], ["Ba", 0.9246, 0.5126, 0.1894], ["O", 0.9458, 0.3643, 0.3296], ["O", 0.7326, 0.948, 0.2181], ["O", 0.5687, 0.1304, 0.5331], ["Ti", 0.6891, 0.8869, 0.3467], ["O", 0.5616, 0.3259, 0.4137], ["O", 0.3474, 0.3039, 0.865], ["O", 0.8249, 0.1467, 0.698], ["Ba", 0.3723, 0.8429, 0.2681], ["N", 0.2625, 0.5018, 0.0028], ["Ba", 0.4053, 0.6815, 0.9455], ["O", 0.6808, 0.5356, 0.2319], ["Ba", 0.585, 0.4327, 0.7742], ["N", 0.4463, 0.3133, 0.6383], ["O", 0.9531, 0.2939, 0.5697], ["O", 0.8723, 0.7556, 0.026], ["Ti", 0.3192, 0.3575, 0.5514], ["Ba", 0.7656, 0.1105, 0.0706], ["O", 0.3038, 0.2677, 0.439], ["Ti", 0.1649, 0.4121, 0.0872], ["Ba", 0.7385, 0.4319, 0.4087], ["Ba", 0.0666, 0.1018, 0.0284], ["O", 0.2495, 0.6751, 0.337], ["Ba", 0.7076, 0.6386, 0.0248], ["Ti", 0.1597, 0.1863, 0.616], ["O", 0.0879, 0.8562, 0.3513], ["Ba", 0.6417, 0.0271, 0.7026], ["O", 0.9124, 0.2154, 0.9295], ["O", 0.6973, 0.3046, 0.9111], ["Ba", 0.3792, 0.1373, 0.0659], ["Ti", 0.6249, 0.7174, 0.7587], ["O", 0.5494, 0.9289, 0.3657], ["N", 0.552, 0.7256, 0.1615], ["O", 0.6943, 0.3285, 0.6064], ["O", 0.2379, 0.0253, 0.9343], ["Ti", 0.1088, 0.7052, 0.3223], ["Ba", 0.3767, 0.0621, 0.4647], ["O", 0.7815, 0.2823, 0.1852], ["Ti", 0.3737, 0.407, 0.98], ["O", 0.9578, 0.6532, 0.7718], ["O", 0.0302, 0.8932, 0.5757], ["Ti", 0.846, 0.3488, 0.6448], ["O", 0.0535, 0.6833, 0.1902], ["Ba", 0.1106, 0.3416, 0.8366], ["O", 0.7694, 0.0297, 0.8766], ["Ba", 0.8665, 0.7503, 0.5213], ["Ba", 0.0682, 0.6641, 0.9745], ["Ti", 0.6058, 0.6584, 0.2788], ["Ba", 0.3577, 0.487, 0.2929], ["Ba", 0.8558, 0.8317, 0.8433], ["Ba", 0.6108, 0.1363, 0.3135], ["O", 0.0141, 0.637, 0.4099], ["O", 0.0391, 0.4541, 0.0263], ["O", 0.4856, 0.1318, 0.7916], ["Ti", 0.8595, 0.5512, 0.7422], ["Ba", 0.581, 0.9068, 0.0618], ["O", 0.1183, 0.9013, 0.0814], ["O", 0.723, 0.6049, 0.793], ["Ti", 0.8824, 0.2409, 0.2811], ["O", 0.9808, 0.9976, 0.8431], ["N", 0.1948, 0.33, 0.6336], ["O", 0.3257, 0.0669, 0.2646], ["O", 0.7791, 0.9314, 0.4511], ["Ba", 0.6158, 0.3698, 0.102], ["O", 0.1323, 0.0836, 0.4904], ["O", 0.8082, 0.4587, 0.0186], ["O", 0.3051, 0.4927, 0.5008], ["O", 0.4945, 0.4884, 0.9507], ["Ti", 0.8833, 0.106, 0.8243], ["O", 0.9679, 0.1341, 0.2219], ["O", 0.2234, 0.7928, 0.8983], ["Ti", 0.1291, 0.9268, 0.4779], ["Ti", 0.239, 0.8965, 0.001], ["O", 0.5764, 0.1277, 0.1108], ["O", 0.1813, 0.2695, 0.0511], ["O", 0.4958, 0.6321, 0.3742], ["O", 0.2602, 0.8836, 0.5186]]}, "structure_after_r2scan": {"lattice_angstrom": [[12.006, 0.21, -0.198], [0.21, 12.448, -0.622], [-0.198, -0.622, 12.605]], "sites_fractional": [["O", 0.7501, 0.2381, 0.3116], ["Ba", 0.1679, 0.2086, 0.2927], ["Ba", 0.0625, 0.4566, 0.4911], ["N", 0.8765, 0.4769, 0.6163], ["Ba", 0.885, 0.1022, 0.4627], ["Ba", 0.1967, 0.971, 0.7447], ["O", 0.1568, 0.4267, 0.2396], ["O", 0.4926, 0.6817, 0.6999], ["Ti", 0.5623, 0.2801, 0.5461], ["O", 0.2889, 0.1363, 0.665], ["O", 0.0736, 0.1639, 0.7202], ["O", 0.7171, 0.8004, 0.6882], ["O", 0.4194, 0.3563, 0.1153], ["N", 0.8698, 0.3891, 0.7987], ["Ti", 0.8527, 0.3525, 0.9538], ["Ba", 0.9282, 0.8946, 0.1935], ["O", 0.3711, 0.8398, 0.0568], ["O", 0.7189, 0.7448, 0.3718], ["O", 0.5981, 0.7715, 0.8878], ["Ba", 0.3702, 0.6897, 0.5275], ["Ti", 0.3916, 0.2202, 0.7433], ["Ba", 0.9172, 0.5083, 0.2059], ["O", 0.9421, 0.3521, 0.3298], ["O", 0.72, 0.9573, 0.2638], ["O", 0.5639, 0.1388, 0.5136], ["Ti", 0.672, 0.8906, 0.3724], ["O", 0.5347, 0.3407, 0.425], ["O", 0.3523, 0.2946, 0.8789], ["O", 0.8494, 0.1687, 0.6663], ["Ba", 0.3809, 0.7975, 0.2536], ["N", 0.2478, 0.4888, 0.0131], ["Ba", 0.4091, 0.6734, 0.9054], ["O", 0.6993, 0.5225, 0.2552], ["Ba", 0.6141, 0.3974, 0.7992], ["N", 0.4465, 0.3205, 0.6471], ["O", 0.9906, 0.2753, 0.5593], ["O", 0.8124, 0.8657, 0.0243], ["Ti", 0.3067, 0.3659, 0.5746], ["Ba", 0.7574, 0.1052, 0.0064], ["O", 0.2478, 0.2582, 0.4803], ["Ti", 0.1564, 0.4023, 0.0968], ["Ba", 0.7363, 0.4302, 0.4283], ["Ba", 0.0601, 0.0927, 0.0304], ["O", 0.2346, 0.6717, 0.3343], ["Ba", 0.728, 0.6658, 0.0133], ["Ti", 0.1358, 0.2152, 0.605], ["O", 0.0548, 0.849, 0.3698], ["Ba", 0.6609, 0.0253, 0.6665], ["O", 0.9426, 0.2122, 0.9079], ["O", 0.7206, 0.2904, 0.9327], ["Ba", 0.3783, 0.1466, 0.0539], ["Ti", 0.6284, 0.7147, 0.754], ["O", 0.5228, 0.9178, 0.3805], ["N", 0.5804, 0.717, 0.1692], ["O", 0.7055, 0.3233, 0.5992], ["O", 0.245, 0.0127, 0.948], ["Ti", 0.0877, 0.7022, 0.3226], ["Ba", 0.3616, 0.0586, 0.4688], ["O", 0.8539, 0.2877, 0.111], ["Ti", 0.3788, 0.4085, 0.9898], ["O", 0.9517, 0.6319, 0.8257], ["O", 0.0269, 0.8973, 0.5958], ["Ti", 0.8646, 0.3262, 0.6503], ["O", 0.0236, 0.6876, 0.1894], ["Ba", 0.1203, 0.3355, 0.8529], ["O", 0.8028, 0.0402, 0.8164], ["Ba", 0.8669, 0.7629, 0.5291], ["Ba", 0.0885, 0.6504, 0.9896], ["Ti", 0.6198, 0.6525, 0.2857], ["Ba", 0.362, 0.471, 0.3092], ["Ba", 0.8877, 0.8475, 0.8393], ["Ba", 0.5638, 0.1334, 0.2959], ["O", 1.0, 0.6273, 0.4002], ["O", 0.0207, 0.4302, 0.0318], ["O", 0.5058, 0.1391, 0.7736], ["Ti", 0.8594, 0.5341, 0.7573], ["Ba", 0.5925, 0.9011, 0.0776], ["O", 0.1142, 0.8823, 0.0733], ["O", 0.7104, 0.5875, 0.7844], ["Ti", 0.8785, 0.2449, 0.2445], ["O", 0.0162, 0.0048, 0.8368], ["N", 0.1909, 0.3502, 0.6636], ["O", 0.3445, 0.1081, 0.2623], ["O", 0.7576, 0.9433, 0.4872], ["Ba", 0.6338, 0.374, 0.1136], ["O", 0.1159, 0.0724, 0.4879], ["O", 0.7963, 0.4779, 0.0173], ["O", 0.2928, 0.4926, 0.5138], ["O", 0.4959, 0.4854, 0.9549], ["Ti", 0.928, 0.1155, 0.7879], ["O", 0.9623, 0.1178, 0.2359], ["O", 0.2199, 0.7791, 0.8836], ["Ti", 0.1159, 0.9241, 0.4933], ["Ti", 0.2381, 0.8803, 0.9954], ["O", 0.5812, 0.1133, 0.0944], ["O", 0.1807, 0.2583, 0.0672], ["O", 0.4899, 0.6358, 0.3578], ["O", 0.2571, 0.8833, 0.5274]]}, "run_times": ["r²SCAN and HSE06 on the channel's crystal in our DFT code (4 atoms): 11 s on 16 vCPUs (Intel Xeon).", "melt, quench and vibrations of the glass with PET-MAD, 6 runs (98 atoms): 744 to 1,005 s each on 4 vCPUs (Intel Xeon).", "r²SCAN relaxation of the glass in our DFT code, 6 runs (98 atoms): 299 to 1,301 s each on 16 vCPUs (AMD EPYC, Intel Xeon).", "levels of the glass in our DFT code, once with HSE06 and twice with dielectric-dependent PBE0, 6 runs (98 atoms): 352 to 414 s each on 16 vCPUs (AMD EPYC).", "melt and quench of the insulator on the channel with PET-MAD, 10 runs (277 atoms): 538 to 1,816 s each on 16 vCPUs (AMD EPYC, Intel Xeon).", "r²SCAN relaxation of the stack in our DFT code, 10 runs (367 atoms): 672 to 2,663 s each on 16 vCPUs (AMD EPYC, Intel Xeon)."]}